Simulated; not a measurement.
{"formula": "ScMgPd2Al2", "space_group": "P-3m1", "property": "orbital make-up of the electronic states", "method": {"name": "r²SCAN, with Löwdin's projections of the states", "program": "our DFT code", "known_error": "In our tests on 61 crystals, our DFT code and VASP agreed within 0.05 eV on a centre and 1 point on a share nine times in ten, but another choice of orbitals often changes a share by 10 to 60% of itself, and typically moves a centre by 0.1 eV, or by 0.3 for an early metal's d and 0.7 for a metal's p."}, "notes": ["Our DFT code projects the states on free atoms' orbitals, made orthogonal by Löwdin's method, and our own script averages over energy, so counts and shares are approximate.", "A shell's centre is the mean energy of the middle 80% of its filled states, over all its element's atoms, and its marks are the means around their 10% and 90% points. Its count includes its share of the bonds, so a formally empty shell has one too.", "Energies are from the Fermi level, and states are counted down to −12 eV, or −17 for Sc 3d and Al 3p. A shell may have gaps between its marks, so its centre is a mean and needn't be a level. Weight in a distant band can pull a mark far out, and the centre too.", "Densities of states are of both spins, and are converged to about 5%, except beside narrow peaks and in dips. Those at the Fermi level are averaged over about 0.1 eV, so beside a steep edge they take in its tail.", "The rest of the states lies in shells that aren't named, such as most elements' outer s, or in no orbital, as between the atoms. Most metals' empty p shells aren't projected on, so their neighbours' counts and shares take in part of that weight.", "The d shell of Sc is wide enough to take in part of the neighbours' states, so its weight in the filled states and at the Fermi level can be too high."], "structure": {"cell": {"a": 4.409, "c": 5.989}, "sites": [["Sc", "1a", 0, 0, 0], ["Mg", "1b", 0, 0, 0.5], ["Pd", "2d", "1/3", "2/3", 0.2622], ["Al", "2d", "1/3", "2/3", 0.7312]], "relaxed_in": "r²SCAN", "starting_structure": "a calculated one from the Alexandria database"}, "values": {"filled_shells": {"Sc 3d": {"electrons_per_atom": 1.8, "centre_eV": -1.97, "lower_mark_eV": -5.2, "upper_mark_eV": -0.2}, "Pd 4d": {"electrons_per_atom": 9.4, "centre_eV": -3.73, "lower_mark_eV": -4.9, "upper_mark_eV": -2.4}, "Al 3p": {"electrons_per_atom": 2.5, "centre_eV": -2.87, "lower_mark_eV": -5.8, "upper_mark_eV": -0.5}}, "states_at_the_fermi_level_per_eV_per_atom": 0.47, "mean_states_per_eV_per_atom_in_ranges_from_the_fermi_level": {"−1.5 to 0 eV": 0.45, "−0.3 to 0 eV": 0.47, "0 to 0.3 eV": 0.47, "0 to 1.5 eV": 0.45}, "shares_at_the_fermi_level_percent": {"Al 3p": 37, "Sc 3d": 35, "Pd 4d": 13, "the rest": 15}, "states_at_the_fermi_level_per_eV_per_atom_of_its_element": {"Sc 3d": 0.99, "Pd 4d": 0.18, "Al 3p": 0.53}}, "ground_state": {"method": "r²SCAN", "program": "our DFT code", "energy_above_hull_meV_per_atom": 82, "magnetic_order": "none"}, "notes_on_the_results": {"notes": ["Within 1.5 eV of the Fermi level the density of states, per eV and atom and averaged over about 0.1 eV, is highest (0.52) at −1.20 eV. Within 1.5 eV of the Fermi level it is lowest (0.38) at −0.85 eV."]}, "run_times": {"this_property": ["Our DFT code, r²SCAN single point with density of states (6 atoms, 486 k-points, 3,179-point k-mesh for the density of states): 23 s on 4 vCPUs (AMD EPYC)."]}}